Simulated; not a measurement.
{"formula": "MgV2Ru3", "space_group": "P4/mmm", "property": "orbital make-up of the electronic states", "method": {"name": "r²SCAN, with Löwdin's projections of the states", "program": "our DFT code", "known_error": "In our tests on 61 crystals, our DFT code and VASP agreed within 0.05 eV on a centre and 1 point on a share nine times in ten, but another choice of orbitals often changes a share by 10 to 60% of itself, and typically moves a centre by 0.1 eV, or by 0.3 for an early metal's d and 0.7 for a metal's p."}, "notes": ["Our DFT code projects the states on free atoms' orbitals, made orthogonal by Löwdin's method, and our own script averages over energy, so counts and shares are approximate.", "A shell's centre is the mean energy of the middle 80% of its filled states, over all its element's atoms, and its marks are the means around their 10% and 90% points. Its count includes its share of the bonds, so a formally empty shell has one too.", "Energies are from the Fermi level, and states are counted down to −12 eV, or −17 for V 3d. A shell may have gaps between its marks, so its centre is a mean and needn't be a level. Weight in a distant band can pull a mark far out, and the centre too.", "Densities of states are of both spins, and are converged to about 5%, except beside narrow peaks and in dips. Those at the Fermi level are averaged over about 0.1 eV, so beside a steep edge they take in its tail.", "The rest of the states lies in shells that aren't named, such as most elements' outer s, or in no orbital, as between the atoms. Most metals' empty p shells aren't projected on, so their neighbours' counts and shares take in part of that weight."], "values": {"filled_shells": {"V 3d": {"electrons_per_atom": 3.8, "centre_eV": -3.05, "lower_mark_eV": -4.9, "upper_mark_eV": -1.0}, "Ru 4d": {"electrons_per_atom": 7.4, "centre_eV": -3.14, "lower_mark_eV": -5.0, "upper_mark_eV": -1.3}}, "states_at_the_fermi_level_per_eV_per_atom": 0.44, "mean_states_per_eV_per_atom_in_ranges_from_the_fermi_level": {"−1.5 to 0 eV": 0.58, "−0.3 to 0 eV": 0.19, "0 to 0.3 eV": 0.98, "0 to 1.5 eV": 1.46}, "shares_at_the_fermi_level_percent": {"V 3d": 67, "Ru 4d": 27, "the rest": 6}, "states_at_the_fermi_level_per_eV_per_atom_of_its_element": {"V 3d": 0.88, "Ru 4d": 0.23}}, "structure": {"cell": {"a": 2.998, "c": 9.282}, "sites": [["Mg", "1a", 0, 0, 0], ["V", "2g", 0, 0, 0.3314], ["Ru", "1d", 0.5, 0.5, 0.5], ["Ru", "2h", 0.5, 0.5, 0.1903]], "relaxed_in": "r²SCAN", "starting_structure": "a calculated one from the Open Quantum Materials Database"}, "ground_state": {"method": "r²SCAN", "program": "our DFT code", "energy_above_hull_meV_per_atom": 0, "magnetic_order": "none"}, "notes_on_the_results": {"notes": ["Within 1.5 eV of the Fermi level the density of states, per eV and atom and averaged over about 0.1 eV, is highest (2.10) at +0.75 eV. Within 1.5 eV of the Fermi level it is lowest (0.17) at −0.20 eV."]}, "run_times": {"this_property": ["Our DFT code, r²SCAN single point with density of states (6 atoms, 576 k-points, 3,388-point k-mesh for the density of states): 26 s on 4 vCPUs (AMD EPYC)."]}}